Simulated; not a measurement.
{"formula": "VNi2Rh", "space_group": "Pmmn", "property": "electric field gradients and quadrupole couplings", "method": {"name": "r²SCAN", "program": "our DFT code", "known_error": "In our tests on 74 crystals, 83 quadrupole couplings of various elements lay typically 10% from the measured ones, and within 25% four times in five, though small ones can be far off."}, "notes": ["The gradients are for atoms at rest. Vzz is the tensor's principal value of largest size. A coupling is the size of eQVzz/h, for the isotope's tabulated quadrupole moment Q (Stone, IAEA, INDC(NDS)-0833, 2021).", "The gradient at Ni is less sure than the known error says. In our repeats of gradients over 0.3 × 10²¹ V/m² that passed our other checks, our DFT code's and VASP's sizes differed by over a quarter at 17 of 48 sites of Ni and 12 of 44 of Ir, against 4% of all others."], "caution": "Some of these results are doubtful; see the notes after them.", "values": {"sites": {"V": {"Vzz_1e21_V_per_m2": 1.61, "asymmetry": 0.56, "Vzz_axis": "along b (towards a neighbouring Rh)", "isotope": "51V", "quadrupole_coupling_size_MHz": 2.03, "highest_NQR_line_MHz": 0.42}, "Ni": {"Vzz_1e21_V_per_m2": -0.36, "asymmetry": 0.34, "isotope": "61Ni", "quadrupole_coupling_size_MHz": 1.42, "highest_NQR_line_MHz": 0.725}, "Rh": {"Vzz_1e21_V_per_m2": 6.94, "asymmetry": 0.55}}}, "structure": {"origin_choice": 2, "cell": {"a": 4.104, "b": 5.092, "c": 4.5}, "sites": [["V", "2a", 0.25, 0.25, 0.1685], ["Ni", "4e", 0.25, 0.5004, 0.6565], ["Rh", "2b", 0.25, 0.75, 0.1626]], "relaxed_in": "r²SCAN", "starting_structure": "a calculated one from the Alexandria database"}, "ground_state": {"method": "r²SCAN", "program": "our DFT code", "energy_above_hull_meV_per_atom": 6, "magnetic_order": "none"}, "notes_on_the_results": {"notes": ["By Löwdin's projections, V's d orbitals hold 3.90 electrons, and dxy + dx²−y² − (dxz + dyz)/2 − dz² is +0.11, with z along the axis of Vzz. These counts move charge from anions to cations, so they compare only between sites with like neighbours, and to about 0.03 electron. A positive imbalance makes Vzz more positive, but uneven p orbitals, which aren't counted, often outweigh it.", "At Ni and Rh, a coarser mesh of k-points may change the gradient by up to a quarter, or by 0.04 × 10²¹ V/m² where it is small."]}, "run_times": {"this_property": ["Our DFT code, r²SCAN single point with electric field gradients, 2 runs (8 atoms): 17 s (1,980 k-points) and 33 s (4,004 k-points) on 16 vCPUs (AMD EPYC).", "Our DFT code, r²SCAN single point (8 atoms, 896 k-points): 33 s on 4 vCPUs (AMD EPYC).", "Together these used 16 vCPU-minutes."]}}